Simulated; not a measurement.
{"formula": "W10O29", "space_group": "P2/m", "property": "orbital make-up of the electronic states", "method": {"name": "r²SCAN+U (U = 3 eV on W), with Löwdin's projections of the states", "program": "our DFT code", "known_error": "In our tests on eleven compounds of Cr to Ni, VASP's U, which acts on other orbitals than our DFT code's, gave the d states 1 to 9 points more of the valence edge, in one made the lowest empty state another band's, and moved the d states' centre up by up to 0.4 eV and the anion's p down by up to 0.6 in the five where those were compared, while another choice of orbitals often changes a share by 10 to 60% of itself."}, "notes": ["Our DFT code projects the states on free atoms' orbitals, made orthogonal by Löwdin's method, and our own script averages over energy, so counts and shares are approximate.", "The values leave out spin–orbit coupling.", "The remaining notes are on the crystal's structure and ground state.", "r²SCAN+U can choose the wrong magnetic order, or give one to a crystal that really has none."], "caution": "The crystal's structure or ground state is in some doubt; see the notes after the results.", "values": {"filled_shells": null, "shares_at_the_fermi_level_percent": null}, "structure": {"cell": {"a": 12.139, "b": 3.775, "c": 23.65, "beta": 94.77}, "sites": [["W", "2m", 0.0115, 0, 0.8232], ["W", "2m", 0.1155, 0, 0.3299], ["W", "2m", 0.1424, 0, 0.9731], ["W", "2m", 0.176, 0, 0.619], ["W", "2m", 0.2358, 0, 0.4861], ["W", "2m", 0.276, 0, 0.1225], ["W", "2m", 0.3037, 0, 0.7732], ["W", "2m", 0.4028, 0, 0.2755], ["W", "2m", 0.4325, 0, 0.9255], ["W", "2m", 0.4747, 0, 0.5682], ["O", "1a", 0, 0, 0], ["O", "1d", 0.5, 0, 0], ["O", "2m", 0.0371, 0, 0.6381], ["O", "2m", 0.0507, 0, 0.2591], ["O", "2m", 0.081, 0, 0.8954], ["O", "2m", 0.1254, 0, 0.5322], ["O", "2m", 0.1263, 0, 0.1537], ["O", "2m", 0.1629, 0, 0.7907], ["O", "2m", 0.1719, 0, 0.4158], ["O", "2m", 0.2098, 0, 0.0505], ["O", "2m", 0.252, 0, 0.687], ["O", "2m", 0.2562, 0, 0.3124], ["O", "2m", 0.2908, 0, 0.9483], ["O", "2m", 0.3197, 0, 0.5735], ["O", "2m", 0.3346, 0, 0.2061], ["O", "2m", 0.3689, 0, 0.8446], ["O", "2m", 0.4012, 0, 0.4795], ["O", "2m", 0.4178, 0, 0.1028], ["O", "2m", 0.4576, 0, 0.7429], ["O", "2m", 0.4657, 0, 0.3618], ["O", "2n", 0.0209, 0.5, 0.8172], ["O", "2n", 0.1077, 0.5, 0.3385], ["O", "2n", 0.1445, 0.5, 0.9729], ["O", "2n", 0.1822, 0.5, 0.6108], ["O", "2n", 0.2517, 0.5, 0.488], ["O", "2n", 0.2699, 0.5, 0.129], ["O", "2n", 0.3122, 0.5, 0.7651], ["O", "2n", 0.3964, 0.5, 0.2854], ["O", "2n", 0.4374, 0.5, 0.9221], ["O", "2n", 0.4725, 0.5, 0.5625]], "relaxed_in": "r²SCAN+U (U = 3 eV on W)", "starting_structure": "a measured one from the Crystallography Open Database"}, "ground_state": {"method": "r²SCAN+U", "program": "our DFT code", "energy_above_hull_meV_per_atom": 8, "magnetic_order": "ferromagnetic", "kind_of_order_is_decided_in_this_method": false}, "notes_on_the_results": {"notes": ["A run for this analysis departs from the ground state's: a moment differs by 0.21 μB. So one of the two isn't converged, or they are in different states. For that reason its figures, which follow, don't count as the crystal's values. Filled states per atom, of the shells that this analysis covers, with their centre, and in brackets their mean energies around the 10% and the 90% mark: W 5d, 3.0 electrons at −6.59 eV (−8.85 to −3.45); O 2p, 4.8 electrons at −5.13 eV (−8.12 to −2.98). Energies are from the Fermi level, and states are counted down to −12 eV. A shell may have gaps between its marks, and a little weight in a distant band can pull either one far out. The U lowers the filled states of the shell that it acts on and raises the empty ones, so these figures depend on its size.", "A run for this analysis departs from the ground state's: a moment differs by 0.21 μB. So one of the two isn't converged, or they are in different states. For that reason its figures, which follow, don't count as the crystal's values. States at the Fermi level, per eV and per atom of each element: W 5d 0.292 and O 2p 0.018. So the states there are 83% W 5d, 15% O 2p and 2% in other orbitals. All the states, of both spins, per eV and atom: 0.090 at the Fermi level. Below it they average 0.099 over 0.3 eV and 0.034 over 1.5 eV, and above it 0.129 and 0.254. Within 1.5 eV of the Fermi level, and averaged over about 0.1 eV, that density is highest (0.37) at the upper end of that range. Unaveraged, it is under 0.002, as in a gap or a very light band, from about −2.03 to −0.68 eV. The U lowers the filled states of the shell that it acts on and raises the empty ones, so these figures depend on its size.", "The remaining notes are on the crystal's structure and ground state.", "The magnetic order is undecided, since the lowest states are too close to rank with confidence.", "The electrons with a U may settle in several states, and this is the lowest that a search found in this cell.", "The ground state's Fermi level lies about 0.6 eV above a gap of about 1.4 eV, with 4 electrons between them for every 78 atoms.", "The crystal comes out as a metal with its U, which suits insulators: a U favours moments, and an order of charges or orbitals that would open a gap can be missed."]}, "run_times": {"this_property": ["Our DFT code, r²SCAN+U single point with density of states, 2 runs (78 atoms, 306-point k-mesh for the density of states, spin-polarised): 17 min (90 k-points) and 25 min (210 k-points) on 32 vCPUs."]}}